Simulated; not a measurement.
{"formula": "Ba2CaOsO6", "space_group": "Fm-3m", "property": "surface energy and work function", "of": {"face": "(1 0 0)", "terminations": ["O, with 2 Ba at 0.17 Å beneath it as cut", "CaOsO4, with O at 1.92 Å beneath it as cut"]}, "method": {"name": "r²SCAN on a slab", "program": "dft", "known_error": "In our r²SCAN tests on four faces of Fe and Ni, work functions were 0.25 to 1.0 eV too low, and Fe's mean surface energy matched measurement; other magnets' are untested."}, "notes": ["The slab was started in the crystal's magnetic order, and no other was tried at the face.", "The surface stress is rough: in our test on one face of a metal, it went from 0.8 to 1.9 N/m with the mesh and the thickness.", "The moments are sizes, for each element's outermost atoms, however deep those lie. Each is within a sphere whose radius is about 0.4 of its atom's shortest bond, so a change in that bond at the face changes the value by that alone.", "The cut breaks 22.9 Ba–O (2.96 Å), 2.9 Ca–O (2.26 Å) and 2.9 Os–O (1.92 Å) bonds per nm², for the two new faces together.", "The slab's two sides differ, so its energy and stress are their means, and any pair of numbers is in the order of the terminations.", "The slab is bare and stoichiometric. A learned potential (PET-OMat) chose its cut and starting positions, from which r²SCAN relaxed it, with its middle held. A reconstruction may have been missed, and no other thickness was tried.", "The values leave out spin–orbit coupling.", "The remaining notes are on the crystal's structure and ground state.", "Without a U, r²SCAN can turn an insulating oxide or halide with moments into a metal.", "The magnetic orders were compared without spin–orbit coupling, which is strong on Os, and can change which is lowest.", "r²SCAN can give a metal moments that are too large, or that the real one lacks, and can choose the wrong order."], "caution": "Some of these results are doubtful; see the notes after them.", "values": {"mean_surface_energy_J_per_m2": 1.09, "work_function_eV": [3.17, 3.75], "mean_tensile_surface_stress_averaged_over_directions_N_per_m": 1.3, "outer_atoms_move_out_from_slab_middle_A": [{"O": 0.01}, {"Ca": 0.08, "Os": -0.15, "O": -0.06}], "moment_within_spheres_of_topmost_atoms_μB": [{"Os": 0.9}, {"Os": 0.73}], "their_moment_within_spheres_in_the_crystal_μB": [{"Os": 0.9}, {"Os": 0.9}]}, "structure": {"cell": {"a": 8.365}, "sites": [["Ba", "8c", 0.25, 0.25, 0.25], ["Ca", "4a", 0, 0, 0], ["Os", "4b", 0.5, 0.5, 0.5], ["O", "24e", 0.2705, 0, 0]], "relaxed_in": "r²SCAN", "starting_structure": "a measured one from the Crystallography Open Database", "slab": {"atoms": 30, "thickness_A": 12.5, "surface_cell": {"a": 5.91, "b": 5.91, "gamma": 90.0}}}, "ground_state": {"method": "r²SCAN", "program": "dft", "energy_above_hull_meV_per_atom": 0, "magnetic_order": "ferromagnetic", "kind_of_order_is_decided_in_this_method": false}, "notes_on_the_results": {"notes": ["Those differ slightly, which adds to the error of any difference between the runs, and can by itself fail a check.", "Another cut of this face gives 1.12 J/m², as the mean of its two sides.", "The remaining notes are on the crystal's structure and ground state.", "The magnetic order is undecided, since the lowest states are too close to rank with confidence.", "The Os ions lie on a symmetry axis and, by a rough count from the net moment, may have their d level partly filled. Uniform strains that split it led to no clearly lower state, but no run started from a Jahn–Teller distortion that alternates from ion to ion. So r²SCAN could have missed a gap that needs such a distortion, or an order of the orbitals or charges."]}, "run_times": {"this_property": ["The learned potential PET-OMat, first guess at the structure, which DFT may not use (10 atoms): 9 s on 4 vCPUs (AMD EPYC).", "The learned potential PET-OMat, screening and relaxations of candidate slabs, 3 runs (at most 96 atoms): from 59 s (1 face) to 3.0 min (7 faces) on 16 vCPUs (AMD EPYC), summing to 6.3 min.", "r²SCAN relaxation in a fixed cell, 4 runs (spin-polarised, cell with vacuum): from 33 s (30 atoms, 49 k-points, 4 steps) to 4.4 min (60 atoms, 28 k-points, 6 steps) on 16 vCPUs, summing to 8.8 min.", "r²SCAN single point, 9 runs (spin-polarised): from 26 s (10 atoms, 1,400 k-points) to 3.2 min (60 atoms, 60 k-points, cell with vacuum) on 16 vCPUs, summing to 14 min.", "r²SCAN relaxation in a fixed cell (30 atoms, 49 k-points, spin-polarised, cell with vacuum, 6 steps): 4.6 min on 16 vCPUs (AMD EPYC).", "r²SCAN single point (30 atoms, 100 k-points, spin-polarised, cell with vacuum): 3.4 min on 16 vCPUs (AMD EPYC).", "Together these used 10 vCPU-hours.", "These runs were for 5 cuts of its faces together."]}}